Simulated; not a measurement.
{"formula": "LiFePtO4", "space_group": "Imma", "property": "altermagnetism and spin splitting", "method": {"name": "r²SCAN+U (U = 2.5 eV on Fe)", "program": "dft", "known_error": "Its classing of a given order agreed with a second analysis for all 137 antiferromagnets in our tests, so it is as sure as the calculated order and structure."}, "notes": ["The values leave out spin–orbit coupling.", "The remaining notes are on the crystal's structure and ground state.", "In our tests on oxides, the gap in r²SCAN with a U missed measured ones by 0.5 eV on average, and was about as often too wide as too narrow.", "r²SCAN+U can choose the wrong magnetic order, or give one to a crystal that really has none."], "structure": {"cell": {"a": 5.934, "b": 6.121, "c": 8.507}, "sites": [["Li", "4e", 0, 0.25, 0.6399], ["Fe", "4c", 0.25, 0.25, 0.25], ["Pt", "4a", 0, 0, 0], ["O", "8h", 0, 0.0257, 0.2381], ["O", "8i", 0.2242, 0.25, 0.0083]], "relaxed_in": "r²SCAN+U (U = 2.5 eV on Fe)", "starting_structure": "a calculated one, made by putting other elements into a structure from the Materials Project or the Crystallography Open Database and relaxing it with the learned potential PET-OMat"}, "values": {"is_altermagnet": false, "largest_spin_moment_within_a_sphere_μB": 4.01, "best_other_order_less_best_altermagnet_meV_per_magnetic_atom": -28}, "ground_state": {"method": "r²SCAN+U", "program": "dft", "energy_above_hull_meV_per_atom": 0, "magnetic_order": "antiferromagnetic"}, "notes_on_the_results": {"notes": ["In the calculated order, spins are parallel out to 2.97 Å, and opposed in all of the Fe–Fe pairs at 5.24 Å and in none at 5.93 Å. The real crystal's pattern can be another.", "It isn't an altermagnet, since a translation takes one spin's atoms to the other's, which makes the two spins' bands the same at every k-point. Of the orders that were searched, the best altermagnet lies 28 meV per Fe higher. That compares the best order of each sort on the structure and k-points of the search's rougher runs, and so leaves out what each gains by relaxing."]}}